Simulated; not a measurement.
{"formula": "La2HfPt4Si3", "space_group": "P-4m2", "property": "plasma frequency and Fermi velocity", "method": {"name": "r²SCAN", "program": "The DFT code and BoltzTraP2 26.3.1", "known_error": "In our tests on 28 metals, its plasma frequencies missed the measured ones by 13% in the median and were mostly too high, most of all in the magnets Fe and FeSn, at 1.7 and 2.6 times the measured."}, "notes": ["BoltzTraP2 interpolated the bands from 276 irreducible k-points. The sums over the Fermi surface are at 300 K, without spin–orbit coupling. The plasma frequency is Drude's, unscreened. All electrons are taken to have one mean free path λ, which isn't calculated. Correlations that make electrons heavier are left out."], "values": {"plasma_frequency_eV": 3.2, "rms_fermi_velocity_1e5_m_per_s": 3.7, "resistivity_times_mean_free_path_1e-16_ohm_m2": 20.6, "lowest_plasma_frequency_eV": 1.97, "highest_plasma_frequency_eV": 3.66, "resistivity_times_mean_free_path_along_best_axis_1e-16_ohm_m2": 16.4, "resistivity_times_mean_free_path_along_worst_axis_1e-16_ohm_m2": 42.3}, "structure": {"cell": {"a": 4.336, "c": 10.265}, "sites": [["La", "2g", 0, 0.5, 0.2607], ["Hf", "1a", 0, 0, 0], ["Pt", "1c", 0.5, 0.5, 0.5], ["Pt", "1d", 0, 0, 0.5], ["Pt", "2g", 0, 0.5, 0.8574], ["Si", "1b", 0.5, 0.5, 0], ["Si", "2g", 0, 0.5, 0.6224]], "relaxed_in": "r²SCAN", "starting_structure": "a calculated one from the Alexandria database"}, "ground_state": {"method": "r²SCAN", "program": "dft", "energy_above_hull_meV_per_atom": 67, "magnetic_order": "none"}, "notes_on_the_results": {"notes": ["The plasma frequency is 3.66 eV in the ab plane and 1.97 along c, with a root mean square of 3.20. On their own k-mesh, these sums have 0.55 states per eV and atom at the Fermi level.", "The resistivity times λ is 16.4 × 10⁻¹⁶ Ω m² in the ab plane and 42.3 along c, with a harmonic mean of 20.6."]}, "run_times": {"this_property": ["r²SCAN single point with band energies (10 atoms, 256 k-points, bands at 50 k-points): 32 s on 4 vCPUs (AMD EPYC).", "r²SCAN single point with band energies, 4 runs (10 atoms, 256 k-points): from 14 s (bands at 126 k-points) to 35 s (bands at 320 k-points) on 16 vCPUs (AMD EPYC), summing to 99 s.", "BoltzTraP2, band interpolation and Boltzmann transport, 3 runs (10 atoms, 7 bands): from 3 s (126 irreducible k-points) to 4 s (276 irreducible k-points) on 4 vCPUs (AMD EPYC), summing to 11 s.", "Together these used 29 vCPU-minutes."]}}